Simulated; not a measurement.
{"formula": "SrPd5Sb3", "space_group": "Cmcm", "property": "optical response and colour of a metal", "method": {"name": "r²SCAN", "program": "dft", "known_error": "In our tests on 21 metals, its reflectance near 633 nm missed the measured one by 4 percentage points in the median, but by 19 to 28 in copper, TiN and AuAl₂, and in an earlier test by 38 in VN."}, "notes": ["The spectrum is that of independent particles, without local fields or spin–orbit coupling. The free electrons' damping isn't calculated, but taken as 0.1 eV. The transitions between bands are smeared by 0.1 eV, and their lifetimes, which would smooth peaks and dips, are left out.", "A reflectance is a flat surface's at normal incidence, and the colour is that of its mirror reflection in daylight. They and ε are means over polarisations. The film is free-standing and has that mean ε, and the sunlight is AM1.5G. The sphere is far smaller than the wavelength, and a value for a range is a mean over photon energy.", "The lowest plasmon is taken as the first energy at which ε₁ rises through zero with an ε₂ under 2, or under 5 if that zero is sharp. The strongest peak of energy loss can lie far higher. Over 8 eV ε₁ often grazes zero, so the plasmon can be many eV wide, and another zero could have counted. Its energy hasn't been tested against measurement."], "structure": {"cell": {"a": 4.172, "b": 13.823, "c": 13.268}, "sites": [["Sr", "4c", 0, 0.1635, 0.25], ["Pd", "4a", 0, 0, 0], ["Pd", "8f", 0, 0.1937, 0.5695], ["Pd", "8f", 0, 0.4559, 0.1451], ["Sb", "4c", 0, 0.888, 0.25], ["Sb", "8f", 0, 0.378, 0.542]], "relaxed_in": "r²SCAN", "starting_structure": "a calculated one from the Alexandria database"}, "values": {"unscreened_plasma_energy_of_free_electrons_eV": 3.0, "least_unscreened_plasma_energy_over_polarisations_eV": 2.58, "polarisation_of_plasmon_and_onset": "along a", "lowest_plasmon_eV": 13.67, "interband_onset_eV": null, "reflectance_percent": {"450 nm": 46, "550 nm": 53, "633 nm": 59, "650 nm": 60}, "permittivity_at_633_nm": {"ε1": -6.0, "ε2": 14}, "interband_ε2": {"0.5 eV": 64, "0.75 eV": 49, "1 eV": 40, "1.25 eV": 29, "1.5 eV": 22, "2 eV": 13, "3 eV": 6.9, "5 eV": 6.5}, "plasmonic_quality_−ε1/ε2_at_633_nm": 0.43, "colour_CIELAB": {"L*": 78, "a*": 1, "b*": 8, "C*": 8}, "sunlight_absorbed_by_an_opaque_piece_percent": 41, "daylight_through_a_10_nm_film_percent": 35, "width_of_hyperbolic_range_eV": 0.0, "absorption_of_a_small_sphere_in_water_um2_per_um3": {"400 to 700 nm": 27, "700 to 1350 nm": 5.6}, "mean_interband_ε2_from_800_to_2500_nm": 39}, "ground_state": {"method": "r²SCAN", "program": "dft", "energy_above_hull_meV_per_atom": 17, "magnetic_order": "none"}, "notes_on_the_results": {"notes": ["The free electrons' plasma energy is 3.00 eV (3.5 along a, 2.6 along b and 2.9 along c). The plasmon is given for light polarised along a, where the crystal conducts best. That polarisation's ε₁ first rises through zero at 3.15 eV, but with an ε₂ of 6.4 that is too damped to count as a plasmon. The lowest zero that is sharp, or has little loss, is the plasmon at 13.67 eV.", "Up to 8 eV, the mean ε₂ of the transitions between bands has a local peak of 6.7 at 4.2 eV. For light polarised along a, the ε₂ of the transitions between bands is already over 1 at 0.3 eV, the lowest energy that is looked at, so no onset is given. A clear window, in which it stays under 1 just above the plasmon, is looked for only where the plasmon lies under 5 eV.", "At 633 nm, depending on the polarisation, it reflects 59% along a, 62% along b and 56% along c, a contrast of 6 points.", "Between 0.5 and 5 eV, a small sphere of it in water absorbs with its most prominent peak at 3.32 eV, where its cross-section for each volume is 47 μm² per μm³ and ε is −0.59 + 5.4i for the polarisation that absorbs most. By 5 eV that cross-section has risen further, to 58. The sphere's plasmon needs ε₁ near −3.5 and a small ε₂.", "From 7.16 eV to 7.56 eV, ε₁ is negative for one polarisation and positive for another, and that is the widest of several such stretches. But to count as hyperbolic it has to be larger in size than ε₂ in both, and no such range is 0.05 eV wide. Within that stretch it comes nearest at 7.40 eV, where ε is −0.24 + 4.1i along a, 0.18 + 4.6i along b and 0.32 + 4.6i along c."]}, "run_times": {"this_property": ["r²SCAN single point with independent-particle optics (18 atoms, 192 k-points, 316 bands, k·p interpolation between the k-points): 2.0 min on 16 vCPUs (Intel Xeon)."]}}